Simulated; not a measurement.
{"formula": "HfCoSb", "space_group": "F-43m", "property": "point defect", "of": {"defect": "interstitial H"}, "method": {"name": "r²SCAN supercell at one k-point, searched from several starting structures in PBEsol, corrected for its size, and set against HSE06's band edges", "program": "VASP 6.6.1, with our DFT code for the band edges and the permittivity, and pydefect 0.10.1 for the correction", "known_error": "Hydrogen's levels were 0.07 eV from measured ones on average in eight semiconductors; formation energies were 0.5 eV off for Schottky and Frenkel pairs, nearly all in halides, and a like calculation of neutral oxygen vacancies was 0.8 eV off."}, "notes": ["Charges from +1 to −1 were calculated, in a supercell of 48 atoms whose images lie 10.4 Å apart. There, at one mean-value k-point, away from Γ, VASP relaxed ten defect structures with PBEsol, and then, with r²SCAN, the best at each charge that the defect held. A relaxation stops, often at its first step in the second functional, once it is predicted to gain under 4 meV more in the first or 8 meV in the second, and that gain is counted. One that runs out of steps may have up to 50 meV left. The size correction (after Kumagai and Oba) uses a static permittivity of 24.", "H₂ is taken as no richer than at 1000 K and 1 bar, and all else is at 0 K.", "Only its likeliest places were calculated, so a lower one may have been missed. Only the nearest neighbours are listed, so longer bonds may be left out. HSE06 may make the gap of a non-magnetic compound of Co far too wide, as it does pyrite's by over 1 eV, so levels may lie nearer one edge or both than is given. The edges' error also passes into the formation energies of charged states, and of those with a shallow or localised carrier.", "The remaining notes are on the crystal's structure and ground state.", "The gap in r²SCAN is typically 20 to 30% too narrow, by our tests."], "structure": {"cell": {"a": 6.028}, "sites": [["Hf", "4a", 0, 0, 0], ["Co", "4c", 0.25, 0.25, 0.25], ["Sb", "4b", 0.5, 0.5, 0.5]], "relaxed_in": "r²SCAN", "starting_structure": "a calculated one from the Open Quantum Materials Database"}, "values": {"host_band_gap_eV": 1.48, "stable_charges": [1, -1], "transition_levels": [{"charges": "+1/-1", "above_valence_band_eV": 1.2, "below_conduction_band_eV": 0.28}], "formation_energy_with_fermi_level_at_valence_band_top_eV": {"+1": 0.6, "-1": 2.99}, "formation_energy_with_fermi_level_in_mid_gap_eV": 1.33, "growth_for_these_energies": {"favours_the_defect": "most", "chemical_potentials_from_elements_at_0_K_eV": {"H": -0.71}, "in_equilibrium_with": ["H₂ gas at 1000 K and 1 bar"]}}, "ground_state": {"method": "r²SCAN", "program": "our DFT code", "energy_above_hull_meV_per_atom": 0, "magnetic_order": "none"}, "notes_on_the_results": {"notes": ["Aligned by the mean electrostatic potential, HSE06's valence-band top lies 0.15 eV below r²SCAN's, and its conduction-band bottom 0.03 eV above r²SCAN's, whose gap is 1.30 eV with the supercell's settings. These values leave out spin–orbit coupling, which narrows the ground state's gap by 0.03 eV. Unless it is said below, a deep level stays put while those edges move, so its depth changes by that edge's shift.", "The level (+1/−1) takes more than one electron at once (negative U), and there the charge 0 lies 0.25 eV higher by a hydrogen-like estimate.", "At a charge of +1, it has 1 Co at 1.47 Å. At a charge of −1, it has 4 Hf at 2.39 to 2.49 Å and 4 Sb at 2.67 to 2.72 Å."]}, "run_times": {"this_property": ["Our DFT code, r²SCAN single point (3 atoms, 6×6×6 k-mesh): 4 s on 4 vCPUs (Intel Xeon).", "Our DFT code, HSE06 single point with band energies (3 atoms, 7×7×7 k-mesh, bands at 4 k-points): 31 s on 16 vCPUs (Intel Xeon).", "Our DFT code, r²SCAN single point with band energies (3 atoms, 7×7×7 k-mesh, bands at 4 k-points): 3 s on 4 vCPUs (Intel Xeon).", "Our DFT code, r²SCAN DFPT Γ-point phonons, permittivity and Born charges with their ground state (3 atoms, 7×7×7 k-mesh, further k-points of its own for the field's response): 13 s on 4 vCPUs (AMD EPYC).", "pydefect, finite-size charge corrections, 10 runs: 1 to 2 s each on 4 vCPUs, summing to 17 s.", "Its runs, timed or not, include those on the perfect crystal, and any on an element, but not those behind its hull of competing phases."]}}